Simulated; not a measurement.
{"formula": "Co3Ga", "space_group": "P6_3/mmc", "property": "electric field gradients and quadrupole couplings", "method": {"name": "r²SCAN", "program": "dft", "known_error": "In our tests on 74 crystals, none a known magnet or with a U, 83 quadrupole couplings lay typically 10% from the measured ones, but small ones can be far off, and in four salts with nearly degenerate d orbitals Fe's Mössbauer splittings were mostly 1.6 to 3 times too large."}, "notes": ["The gradients are for atoms at rest. Vzz is the tensor's principal value of largest size. A coupling is the size of eQVzz/h, for the isotope's tabulated quadrupole moment Q (Stone, IAEA, INDC(NDS)-0833, 2021).", "The gradients are those of the magnetic state, whose order, uneven filling of the orbitals or slight distortion can give a site a gradient or an asymmetry that the structure's symmetry forbids. Where it makes a site's atoms differ, the largest is given. An NQR line leaves out the hyperfine field of that order, which would split it.", "The remaining notes are on the crystal's structure and ground state.", "r²SCAN puts the magnetic metals Cr, Fe and Co too low in energy beside many of their compounds, so one that has been made can seem unstable, most of all where that element is among its competing phases.", "r²SCAN can give a metal moments that are too large, or that the real one lacks, and can choose the wrong order."], "caution": "Some of these results are doubtful; see the notes after them.", "structure": {"cell": {"a": 5.035, "c": 4.147}, "sites": [["Co", "6h", 0.8343, 0.6686, 0.25], ["Ga", "2c", "1/3", "2/3", 0.25]], "relaxed_in": "r²SCAN", "starting_structure": "a calculated one from the Materials Project"}, "values": {"sites": {"Co": {"Vzz_1e21_V_per_m2": -0.91, "asymmetry": 0.97, "isotope": "59Co", "quadrupole_coupling_size_MHz": 9.21, "highest_NQR_line_MHz": 1.77}, "Ga": {"Vzz_1e21_V_per_m2": -0.59, "asymmetry": 0.0, "Vzz_axis": "along c", "isotope": "69Ga", "quadrupole_coupling_size_MHz": 2.45, "highest_NQR_line_MHz": 1.22}}}, "ground_state": {"method": "r²SCAN", "program": "dft", "energy_above_hull_meV_per_atom": 82, "magnetic_order": "ferromagnetic"}, "notes_on_the_results": {"notes": ["At Ga, a coarser mesh of k-points changes the gradient by 9%.", "By Löwdin's projections, Ga's p orbital along the axis of Vzz holds 0.99 electrons, and the two across it 0.95 each on average. These counts move charge from anions to cations, so they compare only between sites with like neighbours, and to about 0.03 electron. In our tests an imbalance of under 0.2 electron followed the gradient poorly.", "At Co, a coarser mesh of k-points may change the gradient by up to a quarter, or by 0.04 × 10²¹ V/m² where it is small.", "Where the asymmetry is near 1, Vzz's sign and axis say little.", "The remaining notes are on the crystal's structure and ground state.", "The search of magnetic orders also led to another form, with space group Cmcm and 11.41 Å³ per atom, which is 3 meV per atom lower.", "Another structure of this formula, one built by analogy with a form of Fe₃Ga, in space group Fm-3m, lies 71 meV per atom below the crystal."]}, "run_times": {"this_property": ["r²SCAN single point with electric field gradients, 2 runs (8 atoms, spin-polarised): 31 s (2,535 k-points) and 57 s (5,120 k-points) on 16 vCPUs (AMD EPYC).", "r²SCAN single point (8 atoms, 1,200 k-points, spin-polarised): 58 s on 4 vCPUs (AMD EPYC).", "Together these used 27 vCPU-minutes."]}}